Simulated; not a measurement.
{"formula": "Ta2Ga3", "space_group": "C2/m", "property": "relaxed structure and formation energy", "method": {"name": "r²SCAN", "program": "dft", "known_error": "On alloys and other crystals with few anions or none in our tests, it missed measured formation enthalpies by 0.05 eV per atom and volumes by 1.5% on average. Its competing phases and elements may have used any of our builds. Put on one zero, their energies agreed within 0.13 meV per atom in nine of ten, but about one magnetic run in fifty ended in another state."}, "notes": ["A learned potential took the relaxation's first steps, and DFT finished it. No distortion of lower symmetry was looked for, except any that an order of spins or orbitals brings, so the crystal may be unstable against one.", "The values with spin–orbit coupling rest on a further run, with no atom moved. All the others leave it out.", "The hull is built from a list of measured and predicted phases of these elements, in the same method. Most of those were relaxed by a learned potential and then loosely by DFT, which in a few left the potential's cell as it was.", "In our tests the cohesive energies of 22 transition metals missed by 0.4 eV per atom on average, and a compound carries its elements' errors in proportion.", "The states at the Fermi level are averaged over about 0.1 eV.", "A label such as Ga1 counts that element's sites, in the structure's order.", "The formation energy is relative to bcc Ta and α-Ga.", "Our list of phases has no other structure of this formula, so none was compared."], "structure": {"cell": {"a": 9.346, "b": 3.642, "c": 6.386, "beta": 131.55}, "sites": [["Ta", "4i", 0.409, 0, 0.6255], ["Ga", "2a", 0, 0, 0], ["Ga", "4i", 0.1983, 0, 0.7935]], "relaxed_in": "r²SCAN", "before_relaxation": {"source": "a calculated one from the Alexandria database", "space_group": "C2/m", "cell": {"a": 9.431, "b": 3.665, "c": 6.449, "beta": 131.46}, "sites": [["Ta", "4i", 0.4087, 0, 0.6258], ["Ga", "2a", 0, 0, 0], ["Ga", "4i", 0.1957, 0, 0.7889]]}}, "values": {"formation_energy_eV_per_atom": -0.184, "energy_above_hull_meV_per_atom": 98, "cohesive_energy_eV_per_atom": 5.07, "band_gap_eV": 0.0, "states_at_fermi_level_per_eV_per_atom": 0.38, "unenhanced_sommerfeld_coefficient_mJ_per_K2_per_mol_of_atoms": 0.9, "density_g_per_cm3": 11.66, "volume_Å3_per_atom": 16.27, "magnetic_order": "none", "formation_energy_with_spin_orbit_eV_per_atom": -0.186, "band_gap_with_spin_orbit_eV": 0.0, "states_at_fermi_level_with_spin_orbit_per_eV_per_atom": 0.39, "dimensions_of_bonding": 3, "is_polar": false, "nearest_neighbours_Å": {"Ta–Ga": 2.66, "Ga–Ga": 2.8}, "neighbours": {"Ta": "9 Ga at 2.66 to 3.21 Å and 3 Ta (2 at 2.90 and 1 at 3.01 Å)", "Ga1": "6 Ta (4 at 2.66 and 2 at 3.21 Å) and 6 Ga (4 at 2.84 and 2 at 2.90 Å)", "Ga2": "6 Ga at 2.80 to 3.06 Å and 6 Ta at 2.80 to 3.03 Å [cuboctahedron]"}, "lowest_mixture_of_other_formulas": [{"formula": "Ta5Ga13", "space_group": "Cmmm", "share_of_atoms": 0.621, "formation_energy_eV_per_atom": -0.232, "structure_is_by_analogy": true}, {"formula": "Ta3Ga2", "space_group": "P4/mbm", "share_of_atoms": 0.379, "formation_energy_eV_per_atom": -0.364, "structure_is_from": "the Materials Project"}], "energy_above_that_mixture_meV_per_atom": 98}, "notes_on_the_results": {"notes": ["No lower state came from starting with parallel spins."]}, "run_times": {"relaxation_and_ground_state": ["The learned potential PET-MAD, first guess at the structure, which DFT may not use (5 atoms): 14 s on 4 vCPUs (Intel Xeon).", "r²SCAN single point, 5 runs (5 atoms): from 9 s (400 k-points, light settings) to 24 s (1,176 k-points) on 4 vCPUs (Intel Xeon), summing to 69 s.", "r²SCAN relaxation (5 atoms, 480 k-points, 8 steps): 7 s on 16 vCPUs (AMD EPYC).", "r²SCAN single point with band energies (5 atoms, 576 k-points, bands at 734 k-points): 9 s on 16 vCPUs (AMD EPYC).", "r²SCAN single point with density of states (5 atoms, 240 k-points, 1,920-point k-mesh for the density of states): 6 s on 16 vCPUs (AMD EPYC).", "r²SCAN+SOC single point with density of states (5 atoms, 240 k-points, 1,920-point k-mesh for the density of states): 16 s on 16 vCPUs (AMD EPYC).", "Together these used 16 vCPU-minutes."]}}